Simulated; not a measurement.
{"formula": "CuMg2IrO6", "space_group": "P2_1/c", "property": "magnetic moments under pressure", "method": {"name": "r²SCAN, from cells of slightly less and more volume with the shape and atoms relaxed, at 0 K", "program": "dft", "known_error": "In our tests of r²SCAN on three strongly magnetic metals, the net moment's fall with pressure was within 12% of the measured one in two of them, but three times too small in YFe₂, and in 29 crystals whose d ln m/d ln V was 1 or more, another meta-GGA found no magnetic order in half, and typically differed by a factor of two in the rest."}, "notes": ["The values leave out spin–orbit coupling.", "The remaining notes are on the crystal's structure and ground state.", "Without a U, r²SCAN can turn an insulating oxide or halide with moments into a metal.", "The magnetic orders were compared without spin–orbit coupling, which is strong on Ir, and can change which is lowest.", "r²SCAN can give a metal moments that are too large, or that the real one lacks, and can choose the wrong order."], "structure": {"cell": {"a": 4.816, "b": 5.075, "c": 9.626, "beta": 118.68}, "sites": [["Cu", "2a", 0, 0, 0], ["Mg", "4e", 0.2024, 0.0663, 0.7437], ["Ir", "2d", 0.5, 0, 0.5], ["O", "4e", 0.1198, 0.2054, 0.4276], ["O", "4e", 0.1958, 0.7022, 0.401], ["O", "4e", 0.4665, 0.0893, 0.2999]], "relaxed_in": "r²SCAN", "starting_structure": "a calculated one from the Materials Project"}, "values": {"log_moment_slope_with_log_volume": 1.32, "hydrostatic_bulk_modulus_GPa": 121}, "ground_state": {"method": "r²SCAN", "program": "dft", "energy_above_hull_meV_per_atom": 47, "magnetic_order": "antiferromagnetic"}, "notes_on_the_results": {"notes": ["With 2% less and more volume (steps of 0.02 in ln V), and the shape and atoms relaxed, in the same magnetic order, the pressure changes by +2.51 and −2.34 GPa, which is a bulk modulus of 121 GPa. Each 1% of volume changes a by 0.12%, b by 0.11% and c by 0.65%, and the angles too.", "The integral of the spin density's size, which is 0.26 μB per atom, changes by −2.45% when squeezed and by +2.85% when stretched, so d ln m/d ln V is 1.32."]}, "run_times": {"this_property": ["r²SCAN relaxation in a fixed cell, 9 runs (20 atoms, 400 k-points, spin-polarised): from 53 s (2 steps) to 4.8 min (5 steps) on 16 vCPUs (AMD EPYC), summing to 20 min."]}}